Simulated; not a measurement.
{"formula": "Th7Ni3", "space_group": "P6_3mc", "property": "orbital make-up of the electronic states", "method": {"name": "r²SCAN, with Löwdin's projections of the states", "program": "our DFT code", "known_error": "In our tests on 61 crystals, our DFT code and VASP agreed within 0.05 eV on a centre and 1 point on a share nine times in ten, but another choice of orbitals often changes a share by 10 to 60% of itself, and typically moves a centre by 0.1 eV, or by 0.3 for an early metal's d and 0.7 for a metal's p."}, "notes": ["Our DFT code projects the states on free atoms' orbitals, made orthogonal by Löwdin's method, and our own script averages over energy, so counts and shares are approximate.", "A shell's centre is the mean energy of the middle 80% of its filled states, over all its element's atoms, and its marks are the means around their 10% and 90% points. Its count includes its share of the bonds, so a formally empty shell has one too.", "Energies are from the Fermi level, and states are counted down to −12 eV, or −17 for Th 6d. A shell may have gaps between its marks, so its centre is a mean and needn't be a level. Weight in a distant band can pull a mark far out, and the centre too.", "Densities of states are of both spins, and are converged to about 5%, except beside narrow peaks and in dips. Those at the Fermi level are averaged over about 0.1 eV, so beside a steep edge they take in its tail.", "The rest of the states lies in shells that aren't named, such as most elements' outer s, or in no orbital, as between the atoms. Most metals' empty p shells aren't projected on, so their neighbours' counts and shares take in part of that weight.", "The d shell of Th is wide enough to take in part of the neighbours' states, so its weight in the filled states and at the Fermi level can be too high.", "The f shell of Th is empty in the free atom, so its count is mixed in from other states, and its weight in the filled states and at the Fermi level depends much on the projection.", "These states are calculated without spin–orbit coupling, which would split Th 5f and Th 6d."], "values": {"filled_shells": {"Th 6d": {"electrons_per_atom": 2.9, "centre_eV": -1.82, "lower_mark_eV": -3.5, "upper_mark_eV": -0.4}, "Th 5f": {"electrons_per_atom": 0.5, "centre_eV": -1.31, "lower_mark_eV": -2.8, "upper_mark_eV": -0.2}, "Ni 3d": {"electrons_per_atom": 8.7, "centre_eV": -2.48, "lower_mark_eV": -3.0, "upper_mark_eV": -1.6}}, "states_at_the_fermi_level_per_eV_per_atom": 1.08, "mean_states_per_eV_per_atom_in_ranges_from_the_fermi_level": {"−1.5 to 0 eV": 1.04, "−0.3 to 0 eV": 0.93, "0 to 0.3 eV": 1.07, "0 to 1.5 eV": 1.36}, "shares_at_the_fermi_level_percent": {"Th 6d": 58, "Th 5f": 20, "Ni 3d": 8, "the rest": 13}, "states_at_the_fermi_level_per_eV_per_atom_of_its_element": {"Th 6d": 0.9, "Th 5f": 0.32, "Ni 3d": 0.28}}, "structure": {"cell": {"a": 9.817, "c": 6.207}, "sites": [["Th", "2b", "1/3", "2/3", 0], ["Th", "6c", 0.1272, 0.8728, 0.1639], ["Th", "6c", 0.4555, 0.5445, 0.4667], ["Ni", "6c", 0.1861, 0.8139, 0.7304]], "relaxed_in": "r²SCAN", "starting_structure": "a measured one from the Crystallography Open Database"}, "ground_state": {"method": "r²SCAN", "program": "our DFT code", "energy_above_hull_meV_per_atom": 0, "magnetic_order": "none"}, "notes_on_the_results": {"notes": ["Within 1.5 eV of the Fermi level the density of states, per eV and atom and averaged over about 0.1 eV, is highest (1.86) at +1.30 eV. Within 1.5 eV of the Fermi level it is lowest (0.77) at the lower end of that range."]}, "run_times": {"this_property": ["Our DFT code, r²SCAN single point with density of states (20 atoms, 96 k-points, 704-point k-mesh for the density of states): 2.4 min on 16 vCPUs (AMD EPYC)."]}}